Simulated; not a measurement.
{"step": "HI* → H* + I*", "covered_by": "hfac*, 2 in the cell, or 1.3 a nm²", "abbreviations": {"hfac": "hexafluoroacetylacetonate, C5HO2F6"}, "face": "Ru(0001)", "about": "Part of a network of reactions for the thermal atomic layer deposition of Ru on itself. The slab was cut from the crystal at rev-vdW-DF2's lattice (a = 2.711, c = 4.276 Å), and is 6.4 Å thick, with its lowest 50% of atoms held. In rev-vdW-DF2's tests of this slab with Cl, CO and an adatom, a finer k-mesh than the energies' moved an energy of adsorption by up to 0.01 eV (0.5%), a wider cell (where the site was the same) by 0.01 eV (0.6%), and more held layers by 0.07 eV (3.3%), where the percentages are of those energies' mean size.", "method": "Plane-wave PAW DFT in our DFT code. rev-vdW-DF2 made the structures and vibrations, from starts that learned potentials proposed, and r²SCAN+rVV10, optB88-vdW and RPBE are single points on those structures. optB88-vdW is close kin to rev-vdW-DF2, so their agreement shows little. RPBE has no dispersion, so it binds large fragments too weakly, to the slab and to each other. A star marks what is adsorbed. Energies are electronic, with no zero-point energy unless they say so. PET-MAD ran with D3 dispersion. The slab is Ru100, with its lowest 50 atoms held, in a cell of 1.59 nm² by 25 Å, with a dipole correction. Its k-mesh is 2×2 shifted for structures and 3×3 shifted for energies, which are extrapolated from a Gaussian smearing of 0.2 eV. Each energy had a search for lower electronic states. rev-vdW-DF2's also tested for a magnet, and the other methods have spin only where it found one. In a bond or a structure the slab's atoms are marked (s) and the layer's (l), and z is from the slab's highest atom under the layer alone. Atoms count as bonded within 1.22 times the sum of their covalent radii plus 0.1 Å, and hollows of different stacking aren't told apart. Wavenumbers are with the slab held still, so by the reduced mass the stretch of a bond to one of its atoms is too low, by up to about half where that atom is much the lighter. The layer is held still too, so the stretch of a heavy atom's bond to one of its light atoms can be several times too low. The layer's copies are spectators, and whatever the equation names is added to them. Every structure has that same count, which stay whole on the slab but are arranged anew, and its energy is taken against the layer alone, as its own search arranged it, which needn't be the lowest way. What is added can squeeze the spectators into the rest of a small cell, which can cost more than on a wide face at this coverage. Only a metal atom that is added, bare or in a complex, may bond to spectators, and not if one of its ligands is their like. Any other bond to one counts as another species, and so as another step. Whether such a layer would form, or last at a process's temperature, isn't tested here. Each reactant and product is at its lowest found, in a cell of its own with the whole layer.", "the_layer_alone_in_rev-vdW-DF2": {"copies_by_their_bonds": {"C to 1 Ru (×2); C to 2 Ru; O to 2 Ru (×2)": 2}}, "search": "The learned potential PET-MAD began 18 scans and 40 guesses with the bonds half made, tried tops in 112 further arrangements of the spectators, and refined the lowest. DFT tried 3 of its lowest paths, and a lower one may exist. Moves between sites, of the spectators too, are taken to be faster than the step.", "known_errors": ["Against 15 barriers of small molecules on Ru, Rh, Ir and NiAl, derived from measurements (three are those of functionals that match molecular beams, one of them RPBE), the mean absolute error was 0.41 eV (46% of the mean size) in rev-vdW-DF2, 0.50 (55%) in r²SCAN+rVV10, 0.35 (39%) in optB88-vdW and 0.16 (18%) in RPBE. On average rev-vdW-DF2 put the 7 from the gas 0.56 eV (77%) too low, the 5 splittings on the surface 0.29 eV (31%) too low and the 3 recombinations 0.28 eV (22%) too high. In rev-vdW-DF2, 29 differences between them of over 0.2 eV (0.87 on average) were 58% off, and 86% had the right sign. So rev-vdW-DF2 missed our pass mark (0.2 eV and 25%, with differences under 50% off and 85% right in sign). RPBE met it. Trends between faces are barely tested. No measured case had a halogen, a precursor or a large ligand, or was on Mo or a silicide.", "That check is of clean faces. Among spectators only two values were checked, water's binding among O on Ru and CO's barrier to burning among O on Rh (with 0.44 of a layer, against the measured 0.5), and the mean absolute error was 0.18 eV (20% of the mean size) in rev-vdW-DF2, 0.33 (37%) in r²SCAN+rVV10, 0.18 (21%) in optB88-vdW and 0.27 (30%) in RPBE. These are too few for a pass.", "A lower arrangement may exist. A fragment that is no step's reactant has seldom had such a start.", "Of 161 random states and tops on covered faces, a search twice as long from another seed found one lower by over 0.1 eV for 29 (18%), by 1.12 eV at most, and only a higher one for 25. It found one for 1 of the 2 that had none.", "In 14 random cases with no spin in the narrower cells, VASP's r²SCAN+rVV10 gave the saddles' heights over their two ends within 0.008 eV of this program's on average (1.0% of their mean size), and 0.04 eV at worst."], "outcome": "The top is a saddle that was converged on DFT's forces, with a negative curvature along its mode. DFT relaxations from its two sides gave the structures before and after it. Those could stop at 0.05 eV/Å, so either may be a shelf and no true minimum. The saddle's mode hardly changes the reacting I–H distance, so it's mainly another motion, such as a turn, a slide or an approach to the slab.", "top_above_the_reactants_eV": {"covered": {"rev-vdW-DF2": 0.07, "r²SCAN+rVV10": 0.07, "optB88-vdW": 0.09, "RPBE": 0.12, "range": "0.05 eV, of values near zero (0.02 eV without RPBE)"}}, "top_above_the_free_molecule_eV": {"covered": {"rev-vdW-DF2": -0.96, "r²SCAN+rVV10": -1.08, "optB88-vdW": -0.92, "RPBE": -0.14, "range": "0.94 eV, 121% of their mean size (0.16 eV without RPBE)", "signs": "agree"}}, "top_above_the_products_eV": {"covered": {"rev-vdW-DF2": 2.25, "r²SCAN+rVV10": 2.47, "optB88-vdW": 2.21, "RPBE": 2.27, "range": "0.26 eV, 11% of their mean size (0.26 eV without RPBE)"}}, "reaction_energy_eV": {"covered": {"rev-vdW-DF2": -2.19, "r²SCAN+rVV10": -2.4, "optB88-vdW": -2.13, "RPBE": -2.16, "range": "0.27 eV, 12% of their mean size (0.27 eV without RPBE)", "signs": "agree"}}, "rates": {"about": "By transition-state theory, at kT/h over the highest in free energy of the top and the two sides, with no tunnelling, diffusion or count of equivalent paths. Where two fragments meet, a constant is per site, and is to be multiplied by both coverages. The adsorbate's atoms vibrate harmonically on a rigid slab, with imaginary modes and those under 50 cm⁻¹ raised to that, which understates the entropy of what is loosely bound. They leave out the layer's own vibrations and the entropy of its arrangements.", "°C": [200, 300, 400], "forward": {"rev-vdW-DF2_zero_point_change_to_the_top_eV": -0.03, "rev-vdW-DF2_prefactor_over_the_top_at_300_°C_per_s": "5.7e+12", "log10_rate_constant_per_s": {"rev-vdW-DF2": [12.4, 12.5, 12.5], "r²SCAN+rVV10": [12.3, 12.4, 12.5], "optB88-vdW": [12.1, 12.3, 12.4], "RPBE": [11.8, 12.0, 12.2], "range": [0.6, 0.5, 0.3], "range_without_RPBE": [0.3, 0.2, 0.1]}}, "backward": {"rev-vdW-DF2_zero_point_change_to_the_top_eV": -0.04, "rev-vdW-DF2_prefactor_over_the_top_at_300_°C_per_s": "2.3e+13", "log10_rate_constant_per_s": {"rev-vdW-DF2": [-10.3, -6.1, -3.1], "r²SCAN+rVV10": [-12.6, -8.0, -4.7], "optB88-vdW": [-9.8, -5.7, -2.8], "RPBE": [-10.5, -6.2, -3.3], "range": [2.8, 2.3, 1.9], "range_without_RPBE": [2.8, 2.3, 1.9]}}, "from_the_gas": {"about": "Of an ideal gas that is trapped at every collision, and then either leaves or takes this step, on 15 sites a nm². It assumes a free way to where the path begins, which may be a ready hole in the layer, so the real chance may be orders of magnitude lower.", "collisions_per_site_and_s_at_10_Pa": [7100.0, 6500.0, 6000.0], "log10_chance_per_collision_if_the_way_in_is_free": {"rev-vdW-DF2": [0.0, 0.0, 0.0], "r²SCAN+rVV10": [0.0, 0.0, 0.0], "optB88-vdW": [0.0, 0.0, 0.0], "RPBE": [-1.1, -1.2, -1.3], "range": [1.1, 1.2, 1.3], "range_without_RPBE": [0.0, 0.0, 0.0]}}}, "in_rev-vdW-DF2": {"apart": {"HI*": "I to 3 Ru", "H*": "H to 3 Ru", "I*": "I to 3 Ru"}, "along_the_path": {"before": {"eV_against_the_top_on_the_structures_mesh": -0.07, "parting_I1–H2_Å": 1.69, "bonded": "I to 3 Ru"}, "top": {"eV_against_the_top_on_the_structures_mesh": 0.0, "parting_I1–H2_Å": 1.71, "bonded": "I to 2 Ru"}, "after": {"eV_against_the_top_on_the_structures_mesh": -2.11, "parting_I1–H2_Å": 3.15, "bonded": "I to 3 Ru; H to 3 Ru"}}, "at_the_top": {"bonds_to_the_slab_Å": {"I1–Ru(s)": [2.7, 2.71]}, "own_bonds_Å": {"I1–H2": 1.71}, "bader_charge_e": 0.22, "bader_charges_e": {"I1": 0.24, "H2": -0.03}, "work_function_eV": {"the_layer_alone": 5.59, "with_it": 5.29}, "wavenumbers_cm-1": "444i 53 66 114 314 1681", "to_the_nearest_spectators_Å": ["H2–F(l) 2.16", "I1–F(l) 3.63"], "structure_Å": "I1 0.00 0.00 2.23; H2 -1.48 -0.84 2.40; Ru(s) 0.62 -1.24 -0.09; Ru(s) -0.75 1.15 -0.09; F(l) -2.79 -2.43 3.05; F(l) 0.04 -3.61 2.62"}}, "notes": ["Some of the clean face's values are from a cell of another width.", "The clean face's top is no saddle."], "doubts": ["The barrier to getting through the layer from the gas has no estimate here, and may be what limits this step."], "run_times": ["a search for a fragment's layers with the learned potential PET-MAD (212 atoms): 6,185 s on 16 vCPUs (AMD EPYC).", "anneals by molecular dynamics, and relaxations with a learned potential, and not DFT (128 atoms): 89 s on one shared H100.", "relaxations with a learned potential, and not DFT (128 atoms): 2 s on one shared H100.", "rev-vdW-DF2 relaxation of a slab in our DFT code, 4 runs (128 atoms): 179 to 399 s each on 16 vCPUs (AMD EPYC, Intel Xeon).", "a run of our DFT code that needed more memory, 2 runs (128 to 130 atoms): 259 to 363 s each on 16 vCPUs (AMD EPYC).", "rev-vdW-DF2 single point on a slab in our DFT code, with a search for lower electronic states, 2 runs (128 to 130 atoms): 447 to 596 s each on 32 vCPUs (AMD EPYC).", "a search for a fragment's poses with the learned potential PET-MAD (102 atoms): 327 s on 16 vCPUs (Intel Xeon).", "a search for a step's saddles with the learned potential PET-MAD, 2 runs (102 to 130 atoms): 1,459 to 2,014 s each on 16 vCPUs (AMD EPYC, Intel Xeon).", "a search for a fragment's poses among spectators with the learned potential PET-MAD (130 atoms): 678 s on 16 vCPUs (Intel Xeon).", "rev-vdW-DF2 search for a saddle and its ends in our DFT code, with the learned potential PET-MAD choosing the steps (130 atoms): 5,448 s on 16 vCPUs (Intel Xeon).", "rev-vdW-DF2 single point on a slab in our DFT code, with a search for lower electronic states, 2 runs (128 atoms): 69 to 893 s each on 16 vCPUs (AMD EPYC).", "r²SCAN+rVV10 single point on a slab in our DFT code, with a search for lower electronic states, 2 runs (128 to 130 atoms): 572 to 574 s each on 16 vCPUs (Intel Xeon).", "optB88-vdW single point on a slab in our DFT code, with a search for lower electronic states, 2 runs (128 to 130 atoms): 141 to 223 s each on 16 vCPUs (AMD EPYC, Intel Xeon).", "RPBE single point on a slab in our DFT code, with a search for lower electronic states, 2 runs (128 to 130 atoms): 119 to 206 s each on 16 vCPUs (AMD EPYC, Intel Xeon).", "rev-vdW-DF2 force constants of an adsorbate by finite differences in our DFT code (130 atoms): 391 s on 16 vCPUs (AMD EPYC)."]}